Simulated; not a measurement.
{"property": "capture of carriers at a defect's level", "host": "α-Al₂O₃", "formula": "Al2O3", "space_group": "R-3c", "defect": "As on a site of Al", "symbol": "As_Al", "level": "(-1/-2)", "series": ["Capture at the levels of As_Al in α-Al₂O₃", "Capture at the (-1/-2) level of As_Al in α-Al₂O₃, alone and with a neighbouring defect", "Capture at the (-1/-2) level of defects on a site of Al in α-Al₂O₃", "Capture at the (-1/-2) level of As on a cation's site, in several hosts"], "method": "Every value is calculated by DFT, and not measured, in our plane-wave PAW DFT code. Each is under its method's name: the screened hybrid HSE06; DD-r²SCAN, which is r²SCAN with a share of 1/ε∞ = 0.322 of unscreened exact exchange; the middle-range hybrid HISS; or plain r²SCAN, whose gap is too narrow. The cell has 190 sites, on r²SCAN's lattice, with one mean-value k-point and smooth cutoffs centred on 510 eV (HSE06 and HISS) and 540 eV (DD-r²SCAN and r²SCAN). Each charge's start came from a search of many sites, shapes and spins in r²SCAN and HSE06. HSE06 relaxed those starts. To find two states that a downhill path joins, one charge's structure is then given the other charge and relaxed. Each method relaxed both states at those spins, and followed each along the line through the minima, with closed shells kept unpolarised. Lower electronic states were searched for at both minima's structures, and not at the other points. The points take a looser SCF tolerance than the default, which moved a test's energy by under 0.2 meV. Where the carrier leaves its orbital on the defect, the difference of the two curves is extended as a straight line. Levels have Kumagai and Oba's correction (Phys. Rev. B 89, 195205), and count from that method's own band edges. The ions beyond the cell are added, as a second vibration that a point charge displaces, to the relaxation energies, Huang–Rhys factors, light, barriers and cross-sections. Cross-sections follow Alkauskas, Yan and Van de Walle (Phys. Rev. B 90, 075202), on each method's anharmonic curves. All take HSE06's electron–phonon coupling with the bands within 26 meV of the edge, uncorrected for the cell's charge, and a point charge's Sommerfeld factor at HSE06's harmonic mean mass. That analysis is by our own code. There is no spin–orbit coupling, dispersion term, vibrational entropy or narrowing of the gap by vibrations.", "lab_check": {"result": "This kind missed most of the marks that were set before it was compared with measurements. Only its levels passed. The figures are HSE06's, mostly for Si, Ge and GaN, and no gate oxide or silicon nitride was checked.", "levels": "Passed in HSE06 and DD-r²SCAN, and missed in the other two. 55 of 57 were found, and missed by 0.13 eV on average (10% of the gap), and by up to 0.67. DD-r²SCAN's missed by 0.13, HISS's by 0.18 and r²SCAN's by 0.28. Differences within a host missed by 0.14 eV, which is 90% of their mean size, though those over 0.2 eV had the right sign in 93% of pairs. The only three in oxides (Ga₂O₃ and ZnO) were all about 0.4 eV too shallow (34 to 71% of their depth). HSE06's gaps of GaN and AlN are 8% too narrow, and the other hybrids' 5 to 16% too wide. Oxides' gaps may be further off.", "relaxation_energies": "Missed. 20 were too large by 0.17 eV on average (53% of the measured mean), as an offset and not a factor, and the other hybrids' were larger still. In GaN about 0.07 eV of that comes from how the measured ones are defined. Changes within a host were good to 28%, and those over 0.1 eV had the right sign in 96% of pairs. Ten phonon energies were 37% too low, largely as they leave out the ions beyond the cell.", "light": "Missed. All 16 energies were too low, by 0.45 eV on average (17%; DD-r²SCAN's missed by 12% and HISS's by 11%) and by up to 1.3 in ZnO, though changes over 0.2 eV within a host all had the right sign. Ten widths in GaN were within 11% on average, but their order was unreliable.", "cross_sections": "Missed badly. 30 of 44 got a value. The 16 that release under three times their relaxation energy were off by a median factor of 10, and by up to 10⁵. The other 14 were off by a median factor of about 6,000, and by up to 10¹⁰ or more, nearly all too low, as were all 7 at attractive centres.", "barriers": "Missed. The cross-sections' own had a value for only 11, which missed by 0.02 eV on average, or as much as their size. Of the 16 classical barriers on the curves, 8 were under 0.1 eV, and the rest were 0.12 to 2.3 eV. So a high barrier or a small cross-section here doesn't show that the real capture is slow."}, "known_error": "A random sample, of 69 levels of 25 defects, was repeated in HSE06 in a cell about twice as large, at one k-point. In gaps over 2 eV the levels moved by 0.3% of the gap on average, the relaxation energies by 1.5% of their mean and the barriers by 5% of theirs. In narrower gaps those were 1.3%, 7% and 27%, the last mostly in a few cases. Cross-sections typically moved under twofold, but at worst by over 10⁵ (in Ge). By the later, fuller set of those repeats, about one in nine distances between the minima, and one in seven Huang–Rhys factors, moved by 10% or more. Searching 26 crossings in all coordinates changed their barriers by about 20% of their mean, and lowered 5 by over 0.1 eV. In a small cell, VASP's HSE06 repeated 172 sums of the two relaxation energies to 0.3% of their mean in the wider gaps, and to 0.5% in the narrower. In one more it ended in another electronic state, and was 55% higher. A barrier that rests on an extended curve is rough. Searching 47 defects again, with three times the random moves, found a state that was over 0.1 eV lower at 5 of their 154 stable charges (3%), all in oxides.", "definitions": "Q is the mass-weighted distance along the straight line from the higher charge's minimum (x = 0) to the lower's (x = 1). A charge's relaxation energy is its energy at the other's structure above its own minimum. Its phonon energy is from the cell's curvature along Q about that minimum, and its Huang–Rhys factor counts the phonons in its relaxation. A barrier on the curves is the least classical energy at which the two states meet, with the carrier at its band's edge. Tunnelling or a crossing off the line can make a real activation energy far lower, and a repulsive centre's field adds to it. Marcus's is (released − λ)²/4λ, for the mean relaxation energy λ, where the two are within twofold. A capture is inverted if it releases more than the final charge's relaxation energy. Light's energies are vertical ones, between the level and that band's edge. They're given where they lie in the gap and both charges keep the carrier on the defect, and don't show that it glows. A width is at half height, for a Gaussian. It takes one vibration along the line for all those in the cell, and so is narrower than they would give wherever soft and stiff ones both take part. A cross-section is for direct capture by many phonons alone, into one final structure, and is the coefficient over √(3kT/m), with the density-of-states mass. It leaves out capture through excited or hydrogen-like states, other vibrations, Auger capture and light, so a real one can be far larger. The carrier is taken to be in its band, though many oxides trap holes by themselves. A host's atom between the sites, with an empty site beside it, has sometimes just swung aside by about 1 Å, with its bonds whole. A small v is a vacancy.", "band_gap_eV": {"HSE06": 8.11, "DD-r²SCAN": 10.15, "HISS": 9.45, "r²SCAN": 7.15}, "level_above_valence_band_eV": {"HSE06": 6.37, "DD-r²SCAN": 7.46, "HISS": 7.01, "r²SCAN": 5.65}, "distance_between_the_minima_u½Å": {"HSE06": 2.87, "DD-r²SCAN": 2.88, "HISS": 2.89, "r²SCAN": 2.88}, "longest_move_of_an_atom_Å": {"HSE06": 0.34, "DD-r²SCAN": 0.35, "HISS": 0.35, "r²SCAN": 0.34}, "part_of_each_relaxation_energy_from_ions_beyond_the_cell_eV": 0.39, "states": [{"charge": -1, "net_spin_μB": 1, "structure_in_HSE06": "One As lies 0.62 Å from a 6-fold site of Al, with 3 O at 1.98 Å.", "relaxation_energy_eV": {"HSE06": 1.7, "DD-r²SCAN": 1.79, "HISS": 1.81, "r²SCAN": 1.66}, "phonon_energy_meV": {"HSE06": 40, "DD-r²SCAN": 41, "HISS": 41, "r²SCAN": 39}, "Huang_Rhys_factor": {"HSE06": 36.0, "DD-r²SCAN": 37.0, "HISS": 38.0, "r²SCAN": 36.0}}, {"charge": -2, "net_spin_μB": 0, "structure_in_HSE06": "One As lies 0.83 Å from a 6-fold site of Al, with 3 O at 2.00 Å.", "relaxation_energy_eV": {"HSE06": 1.52, "DD-r²SCAN": 1.57, "HISS": 1.57, "r²SCAN": 1.5}, "phonon_energy_meV": {"HSE06": 38, "DD-r²SCAN": 38, "HISS": 38, "r²SCAN": 37}, "Huang_Rhys_factor": {"HSE06": 34.0, "DD-r²SCAN": 34.0, "HISS": 35.0, "r²SCAN": 33.0}}], "electron_capture": {"reaction": "As_Al(-1) + e⁻ → As_Al(-2)", "centre": "repulsive", "energy_released_eV": {"HSE06": 1.74, "DD-r²SCAN": 2.69, "HISS": 2.44, "r²SCAN": 1.5}, "barrier_on_the_curves_eV": {"HSE06": 0.01, "r²SCAN": 0.0}, "Marcus's_barrier_eV": {"HSE06": 0.0, "DD-r²SCAN": 0.15, "HISS": 0.08, "r²SCAN": 0.0}, "emitted_light_eV": {"HSE06": 0.22, "DD-r²SCAN": 1.12, "HISS": 0.86}, "its_width_at_0_K_eV": {"DD-r²SCAN": 0.65, "HISS": 0.65}, "absorbed_light_that_frees_the_carrier_eV": {"HSE06": 3.44, "DD-r²SCAN": 4.49, "HISS": 4.24, "r²SCAN": 3.16}, "direct_multiphonon_cross_section_at_300_K_cm²": {"HSE06": 2.6e-18, "DD-r²SCAN": 1.3e-20, "HISS": 1.1e-19, "r²SCAN": 3.3e-18}, "its_range_among_the_hybrids_in_decades": 2.3, "in_HSE06": {"coupling_eV_per_u½Å": 0.0058, "coupling_taken_at": "As_Al(-2)", "Sommerfeld_factor_at_300_K": 0.011, "coefficient_at_300_K_cm³_per_s": 4.9e-11, "cross_section_cm²": {"150 K": 6.9e-19, "450 K": 4.5e-18}, "its_activation_energy_near_300_K_eV": 0.04}}, "hole_capture": {"reaction": "As_Al(-2) + h⁺ → As_Al(-1)", "centre": "attractive", "energy_released_eV": {"HSE06": 6.37, "DD-r²SCAN": 7.46, "HISS": 7.01, "r²SCAN": 5.65}, "barrier_on_the_curves_eV": {"HSE06": "over 2.5", "DD-r²SCAN": "over 2.5", "HISS": "over 2.5", "r²SCAN": "over 2.5"}, "Marcus's_barrier_eV": {"HSE06": "over 2.5", "DD-r²SCAN": "over 2.5", "HISS": "over 2.5", "r²SCAN": "over 2.5"}, "emitted_light_eV": {"HSE06": 4.68, "DD-r²SCAN": 5.66, "HISS": 5.2, "r²SCAN": 3.99}, "its_width_at_0_K_eV": {"HSE06": 0.68, "DD-r²SCAN": 0.69, "HISS": 0.7, "r²SCAN": 0.67}, "absorbed_light_that_frees_the_carrier_eV": {"HSE06": 7.89, "DD-r²SCAN": 9.03, "HISS": 8.58}, "doubts_on_the_cross_section": "In HSE06 the capture releases over three times its relaxation energy, where one vibration gives far too little, and other routes usually take over. An attractive centre often captures much faster through its hydrogen-like states.", "direct_multiphonon_cross_section_at_300_K_cm²": {"HSE06": "under 1e-24", "DD-r²SCAN": "under 1e-24", "HISS": "under 1e-24", "r²SCAN": "under 1e-24"}, "in_HSE06": {"coupling_eV_per_u½Å": 0.014, "coupling_taken_at": "As_Al(-1)", "Sommerfeld_factor_at_300_K": 31.0}}, "agreement_between_methods": {"the_level_lies": {"in the gap's upper half": "HSE06, DD-r²SCAN, HISS and r²SCAN"}, "the_lower_barrier_on_the_curves_is": {"the electron's": "HSE06, DD-r²SCAN, HISS and r²SCAN"}, "the_electron's_capture_is": {"inverted": "HSE06, DD-r²SCAN and HISS", "not inverted": "r²SCAN"}, "the_hole's_capture_is": {"inverted": "HSE06, DD-r²SCAN, HISS and r²SCAN"}, "range_of_λ_among_the_hybrids_as_percent_of_its_mean": 5}, "atoms_in_HSE06": {"orbital_that_takes_the_carrier": "By Löwdin's projections at x = 0.5 and one k-point, which can make like atoms differ, it has 70% on As1 (mostly p), and 0% on the half of the atoms that is furthest from the defect.", "bonds_and_near_distances_that_change_most_Å_from_-1_to_-2": ["O9–Al1 1.984 → 2.231", "Al1–O8 1.984 → 2.231", "Al1–O7 1.984 → 2.231", "O4–Al2 1.986 → 1.926", "Al4–O6 1.986 → 1.926", "Al3–O5 1.986 → 1.926"], "columns": "atom | place at x = 0, in Å from the defect's middle | move to x = 1, in Å | moments at x = 0 and 1, in μB | Bader charges likewise", "nearest_atoms": ["As1 | 0.00 0.00 0.00 | 0.00 0.00 0.20 | 0.59 0.00 | 1.28 0.61", "O1 | 1.96 -0.11 0.23 | 0.04 0.00 0.03 | 0.03 0.00 | -1.61 -1.62", "O2 | -1.08 -1.64 0.23 | -0.02 -0.03 0.03 | 0.03 0.00 | -1.61 -1.62", "O3 | -0.88 1.75 0.23 | -0.01 0.03 0.03 | 0.03 0.00 | -1.61 -1.62", "O4 | 0.74 -1.50 2.37 | 0.06 -0.10 0.04 | 0.03 0.00 | -1.73 -1.74", "O5 | -1.68 0.11 2.37 | -0.11 0.00 0.04 | 0.03 0.00 | -1.73 -1.74", "O6 | 0.93 1.40 2.37 | 0.05 0.10 0.04 | 0.03 0.00 | -1.73 -1.74", "Al1 | 0.00 0.00 3.19 | 0.00 0.00 -0.34 | 0.03 0.00 | 2.58 2.55", "Al2 | -0.01 -2.75 3.72 | 0.00 0.01 0.02 | 0.00 0.00 | 2.59 2.59", "Al3 | -2.38 1.38 3.72 | 0.01 -0.01 0.02 | 0.00 0.00 | 2.59 2.59", "Al4 | 2.39 1.37 3.72 | -0.01 0.00 0.02 | 0.00 0.00 | 2.59 2.59", "O7 | -0.73 -1.26 4.54 | -0.02 -0.01 -0.01 | 0.00 0.00 | -1.73 -1.72", "O8 | 1.46 0.00 4.54 | 0.02 -0.01 -0.01 | 0.00 0.00 | -1.73 -1.72", "O9 | -0.72 1.26 4.54 | 0.00 0.02 -0.01 | 0.00 0.00 | -1.73 -1.72"]}, "curves_in_HSE06": {"columns": "x | Q in u½Å | the cell's energy in eV above its own minimum, of As_Al(-1) | of As_Al(-2). Brackets mark a point that the curve leaves out, as one charge's electrons are changing their state there or before it, and a dash one that wasn't obtained.", "points": ["-1.17 | -3.36 | 2.616 | (5.494)", "-0.88 | -2.53 | 1.417 | (4.079)", "-0.60 | -1.72 | 0.619 | 2.910", "-0.31 | -0.90 | 0.160 | 1.941", "0.00 | 0.00 | 0.000 | 1.127", "0.25 | 0.72 | 0.092 | 0.646", "0.50 | 1.43 | 0.352 | 0.298", "0.75 | 2.15 | 0.759 | 0.079", "1.00 | 2.87 | 1.302 | 0.000", "1.34 | 3.84 | 2.267 | 0.181", "1.60 | 4.59 | 3.255 | 0.646", "1.84 | 5.29 | 4.464 | 1.452", "2.07 | 5.94 | 5.974 | 2.659"]}, "host_crystal": {"primitive_cell_Å": ["-4.7596 0.0000 0.0000", "2.3798 -4.1219 0.0000", "-2.3798 1.3740 4.3321"], "supercell_matrix": [[-2, -3, -1], [0, 2, -1], [3, 0, -1]], "nearest_image_Å": 12.7, "means_over_directions_in_r²SCAN": {"optical_permittivity": 3.1, "static_permittivity": 10.1, "mean_longitudinal_optical_phonon_meV": 108}, "masses_of_one_band_and_valley_in_HSE06": {"electron": {"density_of_states": 0.38, "harmonic_mean": 0.38}, "hole": {"density_of_states": 2.1, "harmonic_mean": 0.9}}}, "run_times": ["HSE06 relaxation and search for lower electronic states in our DFT code, 3 runs (190 atoms): 17 to 22 s each on one H100.", "HSE06 in our DFT code: both charges' relaxations, the points of both curves, and the searches for lower electronic states (190 atoms): 137 s on one H100.", "HSE06 relaxation of the perfect supercell, and band edges in the primitive cell, in our DFT code (190 atoms): 22 s on one H200.", "HSE06 electron–phonon couplings with the band edges in our DFT code (190 atoms): 116 s on one H100.", "DD-r²SCAN in our DFT code: both charges' relaxations, the points of both curves, and the searches for lower electronic states (190 atoms): 176 s on one H100.", "DD-r²SCAN relaxation of the perfect supercell, and band edges in the primitive cell, in our DFT code (190 atoms): 14 s on one H200.", "HISS in our DFT code: both charges' relaxations, the points of both curves, and the searches for lower electronic states (190 atoms): 178 s on one H100.", "HISS relaxation of the perfect supercell, and band edges in the primitive cell, in our DFT code (190 atoms): 28 s on one H200.", "r²SCAN in our DFT code: both charges' relaxations, the points of both curves, and the searches for lower electronic states (190 atoms): 616 s on 32 vCPUs (AMD EPYC 9755).", "r²SCAN relaxation of the perfect supercell, and band edges in the primitive cell, in our DFT code (190 atoms): 12 s on 32 vCPUs (AMD EPYC)."]}